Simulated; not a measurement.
{"formula": "LaAgOS", "space_group": "P4/nmm", "property": "self-trapping of a carrier as a small polaron", "of": {"carrier": "hole"}, "method": {"name": "r²SCAN supercell at one k-point, searched from several distortions in PBEsol, with the carrier's self-interaction avoided by taking its energy from an orbital of the distorted, neutral cell and its forces from a run with a twentieth of it", "program": "VASP 6.6.1, with our DFT code for the permittivities", "known_error": "In 34 cases in oxides and halides, of which only three were free holes, it agreed with measurement on whether a carrier traps itself."}, "notes": ["A starting distortion around a single atom was calculated for S, Ag and O, and for no other element.", "The remaining notes are on the crystal's structure and ground state.", "r²SCAN puts Cu's and Ag's filled d levels too high, so such a compound's gap is typically 0.6 to 1.1 eV too narrow, and can close."], "caution": "Some of these results are doubtful; see the notes after them.", "values": {"trapping_energy_eV": 0.0}, "structure": {"origin_choice": 2, "cell": {"a": 4.069, "c": 9.1}, "sites": [["Ag", "2a", 0.75, 0.25, 0], ["La", "2c", 0.25, 0.25, 0.3646], ["O", "2b", 0.75, 0.25, 0.5], ["S", "2c", 0.25, 0.25, 0.8081]], "relaxed_in": "r²SCAN", "starting_structure": "a measured one from the Crystallography Open Database"}, "ground_state": {"method": "r²SCAN", "program": "our DFT code", "energy_above_hull_meV_per_atom": 0, "magnetic_order": "none"}, "notes_on_the_results": {"notes": ["The perfect crystal gains by a distortion that a defect or a carrier set off in another calculation, so it is probably unstable at 0 K, and these numbers are for the undistorted form.", "The supercell has 64 atoms, and its images lie 11.5 Å apart. In that cell, at one mean-value k-point, away from Γ, VASP relaxed five starting distortions with PBEsol, in which none bound the hole, and then the likeliest of them with r²SCAN. In r²SCAN, at that k-point, the undistorted cell's highest filled orbital is 57% on S and 33% on Ag, counting only what lies within spheres about the atoms.", "No self-trapped hole was found. From the likeliest starting structure it spread too far to count as localised in both functionals, even when the forces that it exerts on the atoms were artificially increased. So the trapping energy is given as 0. A large polaron, wider than the cell, isn't ruled out."]}, "run_times": {"this_property": ["Our DFT code, r²SCAN single point (8 atoms, 64 k-points): 6 s on 4 vCPUs (AMD EPYC).", "Our DFT code, r²SCAN DFPT Γ-point phonons, permittivity and Born charges with their ground state (8 atoms, 100 k-points, further k-points of its own for the field's response): 22 s on 16 vCPUs (AMD EPYC).", "pydefect, finite-size charge corrections, 2 runs: 2 s each on 4 vCPUs (AMD EPYC)."]}}